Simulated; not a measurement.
{"formula": "CsAgUTe3", "space_group": "Cmcm", "property": "a calculation that gave no result", "of": {"calculation": "the dielectric response"}, "method": {"name": "the dielectric response, for the crystal as relaxed in r²SCAN+rVV10", "program": "dft"}, "notes": ["Perturbation theory here doesn't take r²SCAN+rVV10 with spin. So this calculation moves atoms for the vibrations and the Born charges, and takes the electronic permittivity from HSE06, or failing that from PBEsol. It also repeats the whole in PBEsol, for comparison.", "The remaining notes are on the crystal's structure and ground state.", "A partly filled 5f shell has several states in r²SCAN, and a calculation can end in one that is up to 0.1 eV per atom above the lowest, with another gap and another ranking of the magnetic orders.", "The ground state's moments on uranium are the spins alone, without the orbital moments that spin–orbit coupling brings. The real moments on uranium, and their order, may be quite different, or they may vanish.", "With moments on an open 5f shell, the gap in r²SCAN+rVV10 was typically one to two thirds of HSE06's in our tests, both without spin–orbit coupling, which may narrow them.", "With spin–orbit coupling a gap in r²SCAN+rVV10 is usually too narrow, so it needn't be nearer the real one than the gap without.", "r²SCAN+rVV10 can choose the wrong magnetic order, or give one to a crystal that really has none."], "caution": "The crystal's structure or ground state is in some doubt; see the notes after the results.", "structure": {"cell": {"a": 4.455, "b": 16.588, "c": 11.584}, "sites": [["Cs", "4c", 0, 0.2522, 0.25], ["Ag", "4c", 0, 0.5405, 0.25], ["U", "4a", 0, 0, 0], ["Te", "4c", 0, 0.938, 0.25], ["Te", "8f", 0, 0.3738, 0.5452]], "relaxed_in": "r²SCAN+rVV10", "starting_structure": "a calculated one from the Open Quantum Materials Database"}, "ground_state": {"method": "r²SCAN+rVV10", "program": "dft", "energy_above_hull_meV_per_atom": 0, "magnetic_order": "antiferromagnetic"}, "notes_on_the_results": {"notes": ["The electrons did not reach self-consistency.", "The remaining notes are on the crystal's structure and ground state.", "The ground state's band edges weren't searched for again with spin–orbit coupling, so its gap with that may be too wide."]}, "run_times": {"this_calculation": ["r²SCAN+rVV10 finite-difference Γ-point phonons with their ground state, with its SCF unconverged (24 atoms, 48 k-points, spin-polarised): 11 min on 16 vCPUs (AMD EPYC).", "r²SCAN+rVV10 single point with Berry-phase polarisation (24 atoms, 100 k-points, spin-polarised): 20 min on 16 vCPUs (AMD EPYC).", "r²SCAN+rVV10 single point with Berry-phase polarisation, with its SCF unconverged, 2 runs (24 atoms, 100 k-points, spin-polarised): 41 to 67 min each on 16 vCPUs (AMD EPYC).", "Together these used 37 vCPU-hours."]}}